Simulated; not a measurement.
{"formula": "Ac2SiI2", "space_group": "R-3m", "property": "band gap", "method": {"name": "HSE06, without phonons or spin–orbit coupling, but for the values that name the coupling", "program": "dft", "known_error": "In our tests on 27 semiconductors to which it gave under 1 eV, HSE06 missed the measured gap by 0.2 eV on average."}, "notes": ["The change that spin–orbit coupling makes to the gap is from HSE06 made self-consistent with it.", "In our tests on 16 gaps under 4 eV, HSE06 with the coupling was 0.2 eV narrower than measured on average, and it can be 1 eV narrower in an ionic crystal.", "Coordinates of k are in the reciprocal axes of the conventional cell."], "caution": "The crystal's structure or ground state is in some doubt; see the notes after the results.", "structure": {"cell": {"a": 4.644, "c": 33.037}, "sites": [["Ac", "6c", 0, 0, 0.3856], ["Si", "3a", 0, 0, 0], ["I", "6c", 0, 0, 0.2168]], "relaxed_in": "r²SCAN+rVV10", "starting_structure": "a calculated one from the Alexandria database"}, "values": {"band_gap_eV": 0.83, "gap_type": "direct", "valence_top_at": "zone-boundary point k = (0.5, 0, 0.5)", "conduction_bottom_at": "zone-boundary point k = (0.5, 0, 0.5)", "least_direct_gap_eV": 0.83, "band_gap_with_spin_orbit_eV": 0.74, "least_direct_gap_with_spin_orbit_eV": 0.74}, "ground_state": {"method": "r²SCAN+rVV10", "program": "dft", "energy_above_hull_meV_per_atom": 0, "band_gap_eV": 0.6, "band_gap_with_spin_orbit_eV": 0.51, "magnetic_order": "none"}, "notes_on_the_results": {"notes": ["The conduction bands are as low at the zone-boundary point k = (0, 0.5, 1), to within 0.01 eV.", "The remaining notes are on the crystal's structure and ground state.", "The crystal's relaxation moved far from the starting structure.", "The crystal's relaxation began in space group C2/m with 5 atoms in the primitive cell, and ended within 0.03 Å of the higher symmetry of space group R-3m."]}, "run_times": {"this_property": ["HSE06 single point with band energies, 2 runs (5 atoms): 9 s (24 k-points, bands at 1 k-point) and 27 s (72 k-points, bands at 3 k-points) on 16 vCPUs (AMD EPYC).", "HSE06+SOC single point with band energies (5 atoms, 24 k-points, bands at 1 k-point): 5.5 min on 32 vCPUs (AMD EPYC).", "Together these used 3.1 vCPU-hours."]}}